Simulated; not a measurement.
{"formula": "PbTe", "space_group": "Fm-3m", "property": "the optical frequencies, with the atoms that move in each", "method": {"name": "lattice dynamics at Γ, starting from the crystal as relaxed in HSEsol", "program": "our DFT code", "run_in": "HSEsol", "as_run": ["Our DFT code calculated the vibrations at Γ by perturbation theory in HSEsol, for the relaxed crystal."], "in_general": "The harmonic frequencies at the zone centre of the primitive cell are calculated in the ground state's own method and magnetic order, for a metal or an insulator. They leave out the longitudinal shift, anharmonicity and the rest of the zone, so they can't show that a crystal is stable. Against 15 or more crystals' measurements, r²SCAN's and HSE06's highest frequency was typically 2 or 3% off, more if soft. Our DFT code gives the force constants, or VASP the forces on displaced atoms, from which our own scripts take them. The scripts impose the crystal's symmetry and the acoustic sum rule, and find the modes."}, "notes": ["Our DFT code calculated the vibrations at Γ by perturbation theory in HSEsol, for the relaxed crystal."], "values": {"lowest_optical_vibration_at_Γ_in_cm⁻¹": 28, "highest_vibration_at_Γ_without_the_longitudinal_shift_in_cm⁻¹": 28}, "structure": {"cell": {"a": 6.441}, "sites": [["Pb", "4a", 0, 0, 0], ["Te", "4b", 0.5, 0.5, 0.5]], "relaxed_in": "HSEsol", "starting_structure": "a measured one from the Crystallography Open Database"}, "notes_on_the_results": {"notes": ["Optical vibrations at Γ in cm⁻¹: 28 (×3). Its kinetic energy is 62% Te and 38% Pb. In a polar crystal these are the transverse frequencies.", "Each element's frequency in cm⁻¹, if one of its atoms moved in every primitive cell, all in step, with the other atoms held, as a root mean square over sites and directions: Pb 17 and Te 22. The root mean square of all the frequencies at Γ, with the three acoustic ones as zero, is 20 cm⁻¹."]}, "run_times": {"this_calculation": ["Our DFT code, HSEsol DFPT Γ-point phonons with their ground state (2 atoms, 7×7×7 k-mesh): 2.7 min on 16 vCPUs (Intel Xeon)."]}}